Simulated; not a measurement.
{"formula": "C8H16MnN6O8", "space_group": "P2_1/c", "property": "orbital make-up of the electronic states", "method": {"name": "r²SCAN+rVV10, with Löwdin's projections of the states", "program": "our DFT code", "known_error": "In our tests on 61 crystals, our DFT code and VASP agreed within 0.05 eV on a centre and 1 point on a share nine times in ten, but another choice of orbitals often changes a share by 10 to 60% of itself, and typically moves a centre by 0.1 eV, or by 0.3 for an early metal's d and 0.7 for a metal's p."}, "notes": ["Our DFT code projects the states on free atoms' orbitals, made orthogonal by Löwdin's method, and our own script averages over energy, so counts and shares are approximate.", "A shell's centre is the mean energy of the middle 80% of its filled states, over all its element's atoms, and its marks are the means around their 10% and 90% points. Its count includes its share of the bonds, so a formally empty shell has one too.", "Energies are from the valence-band top, and states are counted down to −12 eV. A shell may have gaps between its marks, so its centre is a mean and needn't be a level. Weight in a distant band can pull a mark far out, and the centre too.", "The shares of the highest filled and the lowest empty state are means over any states that are degenerate with them. Those within 0.3 eV can differ, since a flatter band nearby can outweigh that state.", "The rest of the states lies in shells that aren't named, such as most elements' outer s, or in no orbital, as between the atoms. Most metals' empty p shells aren't projected on, so their neighbours' counts and shares take in part of that weight.", "The remaining notes are on the crystal's structure and ground state.", "Without a U, the gap in r²SCAN+rVV10 of a compound with moments on an open d shell can be several times too narrow.", "r²SCAN+rVV10 can choose the wrong magnetic order, or give one to a crystal that really has none."], "caution": "Some of these results are doubtful; see the notes after them.", "structure": {"cell": {"a": 9.436, "b": 7.278, "c": 12.268, "beta": 115.56}, "sites": [["Mn", "2a", 0, 0, 0], ["C", "4e", 0.3597, 0.0734, 0.83], ["C", "4e", 0.3842, 0.7386, 0.8497], ["C", "4e", 0.3852, 0.0606, 0.1039], ["C", "4e", 0.4542, 0.5833, 0.3571], ["O", "4e", 0.0084, 0.0934, 0.17], ["O", "4e", 0.0548, 0.7231, 0.0803], ["O", "4e", 0.1974, 0.9934, 0.4845], ["O", "4e", 0.2371, 0.7231, 0.8162], ["N", "4e", 0.2502, 0.045, 0.0696], ["N", "4e", 0.2822, 0.2048, 0.8088], ["N", "4e", 0.4738, 0.5884, 0.877], ["H", "4e", 0.0846, 0.6465, 0.3265], ["H", "4e", 0.1001, 0.1667, 0.2215], ["H", "4e", 0.1151, 0.6458, 0.0478], ["H", "4e", 0.1223, 0.7398, 0.1673], ["H", "4e", 0.1159, 0.0885, 0.4523], ["H", "4e", 0.2004, 0.5677, 0.9143], ["H", "4e", 0.4184, 0.0339, 0.367], ["H", "4e", 0.4065, 0.0889, 0.5836]], "relaxed_in": "r²SCAN+rVV10", "starting_structure": "a measured one from the Crystallography Open Database"}, "values": {"filled_shells": {"Mn 3d": {"electrons_per_atom": 5.2, "centre_eV": -1.57, "lower_mark_eV": -5.2, "upper_mark_eV": 0.0}, "C 2p": {"electrons_per_atom": 2.4, "centre_eV": -6.56, "lower_mark_eV": -11.0, "upper_mark_eV": -2.5}, "O 2p": {"electrons_per_atom": 5.0, "centre_eV": -5.37, "lower_mark_eV": -9.2, "upper_mark_eV": -2.7}, "N 2p": {"electrons_per_atom": 3.8, "centre_eV": -5.28, "lower_mark_eV": -9.5, "upper_mark_eV": -1.9}, "H 1s": {"electrons_per_atom": 0.4, "centre_eV": -8.74, "lower_mark_eV": -10.5, "upper_mark_eV": -6.1}}, "shares_within_0.3_eV_of_the_valence_band_top_percent": {"Mn 3d": 72, "O 2p": 17, "N 2p": 4, "the rest": 7}, "shares_within_0.3_eV_of_the_conduction_band_bottom_percent": {"C 2p": 34, "Mn 3d": 30, "N 2p": 26, "O 2p": 1, "H 1s": 1, "the rest": 7}, "shares_of_the_highest_filled_state_percent": {"Mn 3d": 72, "O 2p": 11, "N 2p": 6, "C 2p": 1, "the rest": 10}, "shares_of_the_lowest_empty_state_percent": {"C 2p": 35, "Mn 3d": 29, "N 2p": 27, "O 2p": 2, "H 1s": 1, "the rest": 8}, "other_spins_edge_below_the_valence_band_top_eV": 0.88, "other_spins_edge_above_the_conduction_band_bottom_eV": 0.33, "top_and_bottom_have_opposite_spins": true}, "ground_state": {"method": "r²SCAN+rVV10", "program": "our DFT code", "energy_above_hull_meV_per_atom": 167, "magnetic_order": "ferromagnetic", "kind_of_order_is_decided_in_this_method": false}, "notes_on_the_results": {"notes": ["What a shell has below the lowest energy that is counted, as in the 2s bands of N, O and F, is left out, so its count can be short. That limit may run through a band here, so the marks and centres of C 2p and H 1s may depend on it.", "The remaining notes are on the crystal's structure and ground state.", "Its volume ends 7% smaller than in the measured structure from which it began. The calculation leaves out thermal and zero-point expansion.", "The magnetic order is undecided, since the lowest states are too close to rank with confidence. The spins lie 7.1 Å or more apart and hardly couple, so they would be paramagnetic at all but the lowest temperatures."]}, "run_times": {"this_property": ["Our DFT code, r²SCAN+rVV10 single point with density of states (78 atoms, 36 k-points, 280-point k-mesh for the density of states, spin-polarised): 9.9 min on 16 vCPUs (Intel Xeon)."]}}